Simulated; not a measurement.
{"formula": "Pt5SnP", "space_group": "P4/mmm", "property": "phonon spectrum", "method": {"name": "harmonic phonons by finite displacements in r²SCAN", "program": "Our DFT code for the forces and phonopy 4.13 for the interpolation, with our own scripts for the force constants and sums", "known_error": "In our tests of r²SCAN, 11 of 136 crystals with a measured structure had an imaginary mode, and in 7 crystals whose lowest mode was at 20i to 73i cm⁻¹, VASP's lay within 9 cm⁻¹ of it."}, "notes": ["The electrons are smeared by 0.15 eV, which weakens any anomaly that comes from the Fermi surface.", "The zone's boundary is listed only where a wave doubles the cell.", "The k-points can move a metal's low modes far: in our tests a denser mesh raised one by half in one metal, and made a large imaginary one real in another.", "Wavevectors q are in the reciprocal axes of the conventional cell.", "The values leave out spin–orbit coupling."], "caution": "Some of these results are doubtful; see the notes after them.", "structure": {"cell": {"a": 3.956, "c": 7.11}, "sites": [["Pt", "1a", 0, 0, 0], ["Pt", "4i", 0, 0.5, 0.2997], ["Sn", "1c", 0.5, 0.5, 0], ["P", "1b", 0, 0, 0.5]], "relaxed_in": "r²SCAN", "starting_structure": "a calculated one from the Materials Project"}, "values": {"has_imaginary_modes": null, "highest_frequency_cm-1": 361, "optical_frequencies_at_gamma_cm-1": [50, 50, 56, 56, 62, 97, 110, 128, 128, 133, 147, 159, 159, 159, 159, 260, 260, 345], "frequencies_at_zone_boundary_cm-1": {"A": [23, 27, 27, 36, 52, 64, 82, 82, 93, 107, 109, 109, 149, 152, 160, 162, 162, 190, 286, 325, 325], "Z": [31, 31, 31, 31, 45, 59, 59, 78, 87, 107, 111, 130, 130, 144, 144, 162, 169, 169, 262, 262, 361], "M": [36, 40, 40, 41, 46, 60, 76, 76, 93, 97, 97, 107, 152, 152, 157, 168, 168, 186, 283, 330, 330], "X": [45, 64, 65, 76, 89, 99, 99, 100, 107, 110, 114, 121, 130, 131, 132, 134, 134, 162, 255, 299, 324], "R": [48, 57, 73, 78, 83, 94, 98, 100, 101, 103, 111, 122, 128, 129, 132, 134, 143, 159, 256, 304, 325]}, "dispersion_cm-1": {"(ζ, 0, 0)": {"ζ = 0": [0, 0, 0, 50, 50, 56, 56, 62, 97, 110, 128, 128, 133, 147, 159, 159, 159, 159, 260, 260, 345], "ζ = 1/8*": [14, 27, 40, 50, 55, 59, 61, 66, 98, 108, 126, 127, 136, 145, 156, 156, 157, 161, 260, 270, 338], "ζ = 1/4*": [29, 51, 54, 62, 69, 74, 75, 76, 100, 108, 123, 123, 140, 143, 146, 148, 150, 161, 259, 294, 321], "ζ = 3/8*": [41, 61, 63, 69, 83, 87, 90, 98, 101, 111, 117, 124, 132, 134, 136, 140, 144, 161, 257, 305, 315], "ζ = 1/2": [45, 64, 65, 76, 89, 99, 99, 100, 107, 110, 114, 121, 130, 131, 132, 134, 134, 162, 255, 299, 324]}, "(ζ, ζ, 0)": {"ζ = 0": [0, 0, 0, 50, 50, 56, 56, 62, 97, 110, 128, 128, 133, 147, 159, 159, 159, 159, 260, 260, 345], "ζ = 1/8*": [19, 20, 42, 53, 63, 68, 69, 73, 98, 105, 123, 128, 138, 143, 145, 157, 161, 162, 265, 275, 331], "ζ = 1/4*": [29, 36, 42, 49, 74, 76, 95, 98, 105, 109, 113, 113, 118, 138, 153, 157, 161, 168, 286, 303, 305], "ζ = 3/8*": [34, 38, 47, 59, 64, 66, 76, 78, 95, 98, 102, 111, 145, 147, 157, 164, 164, 179, 286, 316, 324], "ζ = 1/2": [36, 40, 40, 41, 46, 60, 76, 76, 93, 97, 97, 107, 152, 152, 157, 168, 168, 186, 283, 330, 330]}, "(0, 0, ζ)": {"ζ = 0": [0, 0, 0, 50, 50, 56, 56, 62, 97, 110, 128, 128, 133, 147, 159, 159, 159, 159, 260, 260, 345], "ζ = 1/8*": [8, 8, 25, 48, 48, 56, 56, 59, 96, 110, 128, 128, 128, 150, 154, 154, 163, 163, 260, 260, 347], "ζ = 1/4*": [16, 16, 44, 44, 48, 54, 58, 58, 94, 111, 120, 129, 129, 149, 149, 156, 167, 167, 261, 261, 353], "ζ = 3/8*": [24, 24, 38, 38, 48, 58, 58, 67, 91, 111, 111, 130, 130, 146, 146, 160, 169, 169, 262, 262, 359], "ζ = 1/2": [31, 31, 31, 31, 45, 59, 59, 78, 87, 107, 111, 130, 130, 144, 144, 162, 169, 169, 262, 262, 361]}}, "density_of_states": {"bin_width_cm-1": 20, "percent_of_modes": [1, 4, 12, 12, 13, 12, 10, 15, 6, 0, 0, 0, 1, 3, 4, 4, 3, 0, 0], "percent_imaginary": 0.2}, "mean_frequency_cm-1": null, "zero_point_energy_meV_per_atom": null, "vibrational_entropy_J_per_K_mol_atoms": null, "isochoric_heat_capacity_J_per_K_mol_atoms": null}, "ground_state": {"method": "r²SCAN", "program": "our DFT code", "energy_above_hull_meV_per_atom": 19, "magnetic_order": "none"}, "notes_on_the_results": {"notes": ["The force constants are from frozen waves at 7 distinct wavevectors, on a superlattice that is at least 11 Å across. One more wave was calculated, where the interpolation was imaginary. One further wave was calculated apart, and the interpolation doesn't use it.", "It isn't settled whether any mode is imaginary. The lowest calculated mode is 14i cm⁻¹ at q = (3/8, 3/8, 1/2). That mode's stiffness is within the calculation's noise of zero. It has 92% of its kinetic energy on Pt, and moves the atoms mostly perpendicular to c. Pt moves furthest.", "The sums over the modes don't count as values, since they need every mode to be real, which is in doubt. With every imaginary mode, which is 0.2% of all, taken as a real one of the same size, the sums over the zone give a mean frequency of 130 cm⁻¹, a zero-point energy of 24.2 meV per atom, and at 298 K an entropy of 41.6 and a heat capacity of 23.9 J/(K·mol of atoms). The lowest gap in the spectrum runs from 190 to 255 cm⁻¹.", "The dispersion's lines are in the reciprocal axes of the conventional cell, and run from Γ up to the wave that doubles the primitive cell. A point with * is interpolated, which is least sure for the lowest branches, and can make a real mode imaginary. Here the interpolation may well make the lowest modes too soft."]}, "run_times": {"this_property": ["Our DFT code, r²SCAN single point, 2 runs (7 atoms): 29 s (1,024 k-points) and 85 s (1,920 k-points) on 4 vCPUs (Intel Xeon).", "Our DFT code, r²SCAN single point, 41 runs: from 31 s (7 atoms, 1,024 k-points) to 20 min (56 atoms, 240 k-points) on 16 vCPUs (Intel Xeon), summing to 2.2 h.", "phonopy, phonon spectrum and thermal properties from given force constants (7 atoms): 2 s on 4 vCPUs (Intel Xeon).", "phonopy, phonon density of states from given force constants (7 atoms): 2 s on 4 vCPUs (AMD EPYC).", "phonopy, phonon dispersion from given force constants (7 atoms): 1 s on 4 vCPUs (AMD EPYC).", "Together these used 35 vCPU-hours."]}}